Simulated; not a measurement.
{"fragment": "N2H4", "formula": "H4N2", "covered_by": "Cl*, 8 in the cell, or 7.2 a nm²", "face": "Mo(321)", "about": "Part of a network of reactions for the thermal atomic layer deposition of Mo on itself. The slab was cut from the crystal at rev-vdW-DF2's lattice (a = 3.149 Å), and is 8.2 Å thick, with its lowest 45% of atoms held. It has narrow (110) terraces, between close-packed steps. In rev-vdW-DF2's tests of this slab with Cl, CO and an adatom, a finer k-mesh than the energies' moved an energy of adsorption by up to 0.02 eV (0.9%), a wider cell (where the site was the same) by 0.010 eV (0.5%), and more held layers by 0.007 eV (0.4%), where the percentages are of those energies' mean size.", "method": "Plane-wave PAW DFT in our DFT code. rev-vdW-DF2 made the structures and vibrations, from starts that learned potentials proposed, and r²SCAN+rVV10, optB88-vdW and RPBE are single points on those structures. optB88-vdW is close kin to rev-vdW-DF2, so their agreement shows little. RPBE has no dispersion, so it binds large fragments too weakly, to the slab and to each other. A star marks what is adsorbed. Energies are electronic, with no zero-point energy unless they say so. PET-MAD ran with D3 dispersion. The slab is Mo66, with its lowest 30 atoms held, in a cell of 1.11 nm² by 22.5 Å, with a dipole correction. Its k-mesh is 2×2 shifted for structures and 3×3 for energies, which are extrapolated from a Gaussian smearing of 0.2 eV. Each energy had a search for lower electronic states. rev-vdW-DF2's also tested for a magnet, and the other methods have spin only where it found one. In a bond or a structure the slab's atoms are marked (s) and the layer's (l), and z is from the slab's highest atom under the layer alone. Atoms count as bonded within 1.22 times the sum of their covalent radii plus 0.1 Å, and hollows of different stacking aren't told apart. Wavenumbers are with the slab held still, so by the reduced mass the stretch of a bond to one of its atoms is too low, by up to about half where that atom is much the lighter. The layer is held still too, so the stretch of a heavy atom's bond to one of its light atoms can be several times too low. The layer's copies are spectators, and whatever the equation names is added to them. Every structure has that same count, which stay whole on the slab but are arranged anew, and its energy is taken against the layer alone, as its own search arranged it, which needn't be the lowest way. What is added can squeeze the spectators into the rest of a small cell, which can cost more than on a wide face at this coverage. Only a metal atom that is added, bare or in a complex, may bond to spectators, and not if one of its ligands is their like. Any other bond to one counts as another species, and so as another step. Whether such a layer would form, or last at a process's temperature, isn't tested here.", "the_layer_alone_in_rev-vdW-DF2": {"copies_by_their_bonds": {"Cl to 2 Mo": 5, "Cl to 3 Mo": 3}}, "known_errors": ["Against 9 binding energies of H, O and small molecules on Ru, Rh and Ir, derived from measurements, the mean absolute error was 0.33 eV (29% of the mean size) in rev-vdW-DF2, 0.49 (43%) in r²SCAN+rVV10, 0.33 (29%) in optB88-vdW and 0.29 (25%) in RPBE. In rev-vdW-DF2, all of them were too strong. RPBE's error is mostly that of NH₃ and two alkanes, which it binds too weakly or not at all. In rev-vdW-DF2, 7 differences between them of over 0.2 eV (0.61 on average) were 25% off, and 100% had the right sign. So rev-vdW-DF2 missed our pass mark (0.2 eV and 25%, with differences under 50% off and 85% right in sign). Trends between faces are barely tested. No measured case had a halogen, a precursor or a large ligand, or was on Mo or a compound.", "That check is of clean faces. Among spectators only two values were checked, water's binding among O on Ru and CO's barrier to burning among O on Rh (with 0.44 of a layer, against the measured 0.5), and the mean absolute error was 0.18 eV (20% of the mean size) in rev-vdW-DF2, 0.33 (37%) in r²SCAN+rVV10, 0.18 (21%) in optB88-vdW and 0.27 (30%) in RPBE. These are too few for a pass.", "A lower arrangement may exist. A fragment that is no step's reactant has seldom had such a start.", "Of 161 random states and tops on covered faces, a search twice as long from another seed found one lower by over 0.1 eV for 29 (18%), by 1.12 eV at most, and only a higher one for 25. It found one for 1 of the 2 that had none.", "In 14 random cases with no spin in the narrower cells, VASP's r²SCAN+rVV10 gave the saddles' heights over their two ends within 0.008 eV of this program's on average (1.0% of their mean size), and 0.04 eV at worst."], "search": "The learned potential PET-MAD relaxed 68 starts, and then 32 changes to the lowest. Another learned potential relaxed the lowest again. DFT relaxed 4 of the proposed structures.", "reaction": "N2H4(g) → N2H4*", "its_energy_eV": {"covered": {"rev-vdW-DF2": -1.79, "r²SCAN+rVV10": -1.94, "optB88-vdW": -1.81, "RPBE": -0.79, "range": "1.15 eV, 73% of their mean size (0.15 eV without RPBE)", "signs": "agree"}, "clean": {"rev-vdW-DF2": -1.87, "r²SCAN+rVV10": -2.05, "optB88-vdW": -1.85, "RPBE": -1.14}}, "rise_from_the_clean_face_eV": {"rev-vdW-DF2": 0.08, "r²SCAN+rVV10": 0.11, "optB88-vdW": 0.04, "RPBE": 0.34, "range": "0.30 eV, 211% of their mean size (0.07 eV without RPBE)", "signs": "agree"}, "in_rev-vdW-DF2": {"bonded": "N to 1 Mo (×2)", "bonded_on_the_clean_face": "N to 1 Mo (×2)", "bonds_to_the_slab_Å": {"N1–Mo(s)": [2.27], "N4–Mo(s)": [2.28]}, "own_bonds_Å": {"N1–H2": 1.03, "N1–H3": 1.03, "N1–N4": 1.47, "N4–H5": 1.03, "N4–H6": 1.03}, "bader_charge_e": 0.12, "bader_charges_e": {"N1": -0.76, "H2": 0.41, "H3": 0.41, "N4": -0.75, "H5": 0.42, "H6": 0.39}, "work_function_eV": {"the_layer_alone": 5.08, "with_it": 4.71}, "wavenumbers_cm-1": "146 174 211 332 401 481 553 909 1114 1126 1131 1346 1533 1548 3201 3214 3292 3340", "to_the_nearest_spectators_Å": ["H5–Cl(l) 2.28", "H3–Cl(l) 2.28", "H2–Cl(l) 2.46"], "structure_Å": "N1 0.00 0.00 1.18; H2 -0.44 -0.91 1.36; H3 0.70 0.19 1.92; N4 -1.03 1.05 1.21; H5 -1.95 0.64 1.45; H6 -0.79 1.73 1.94; Mo(s) 0.95 0.02 -0.89; Mo(s) -1.03 1.97 -0.88; Cl(l) -4.21 0.41 1.70; Cl(l) 2.71 1.25 2.04; Cl(l) -0.35 -3.34 1.73"}, "run_times": ["a search for a fragment's layers with the learned potential PET-MAD (84 atoms): 1,745 s on 16 vCPUs (AMD EPYC).", "anneals by molecular dynamics, and relaxations with a learned potential, and not DFT (74 atoms): 164 s on one shared H100.", "relaxations with a learned potential, and not DFT, 2 runs (74 to 80 atoms): 1 to 2 s each on one shared H100.", "rev-vdW-DF2 relaxation of a slab in our DFT code, 8 runs (74 to 80 atoms): 55 to 194 s each on 16 vCPUs (AMD EPYC, Intel Xeon).", "rev-vdW-DF2 single point on a slab in our DFT code, with a search for lower electronic states, 4 runs (74 to 80 atoms): 55 to 558 s each on 16 vCPUs (AMD EPYC, Intel Xeon).", "a search for a fragment's poses with the learned potential PET-MAD (72 atoms): 180 s on 16 vCPUs (AMD EPYC).", "a search for a fragment's poses among spectators with the learned potential PET-MAD (80 atoms): 274 s on 16 vCPUs (AMD EPYC).", "r²SCAN+rVV10 single point on a slab in our DFT code, with a search for lower electronic states, 2 runs (74 to 80 atoms): 205 to 245 s each on 16 vCPUs (AMD EPYC).", "optB88-vdW single point on a slab in our DFT code, with a search for lower electronic states, 2 runs (74 to 80 atoms): 63 to 68 s each on 16 vCPUs (AMD EPYC, Intel Xeon).", "RPBE single point on a slab in our DFT code, with a search for lower electronic states, 2 runs (74 to 80 atoms): 41 to 53 s each on 16 vCPUs (AMD EPYC).", "rev-vdW-DF2 force constants of an adsorbate by finite differences in our DFT code (80 atoms): 1,576 s on 16 vCPUs (Intel Xeon)."]}